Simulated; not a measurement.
{"formula": "AgCuF3", "space_group": "P-1", "property": "phonon spectrum", "method": {"name": "harmonic phonons by finite displacements in r²SCAN", "program": "The DFT code for the forces and phonopy 4.13 for the interpolation, with our own scripts for the force constants and sums", "known_error": "In our tests of r²SCAN on magnetic insulators, mostly with a U, the highest optical frequency at Γ, without any longitudinal shift, was typically 1% from the measured one and at worst 35% (17 crystals), and the entropy, which lacks the spins' part, up to 22% too low (4)."}, "notes": ["The force constants are from frozen waves at 8 distinct wavevectors, on a superlattice that is at least 11 Å across.", "The LO–TO splitting is from Born charges and ε∞ found by perturbation theory with PBEsol+U, on the crystal as relaxed in PBEsol+U, with a U of 7 eV on Cu, so the longitudinal modes and the highest frequency are less sure than the rest.", "The optical frequencies at Γ are without the shift of the longitudinal modes.", "The sums over the modes are given whether or not the crystal survives to each temperature, and leave out anharmonicity, thermal expansion and the spins' part.", "An instability between the calculated wavevectors could be missed, as could a weak one to a uniform strain.", "The Debye temperature is that of a Debye spectrum with the same mean frequency, and can lie far from the usual one, which rests on the sound waves.", "The dispersion's lines are in the reciprocal axes of the conventional cell, and run from Γ up to the wave that doubles the primitive cell. A point with * is interpolated, which is least sure for the lowest branches, and can make a real mode imaginary. At ζ = 0 the longitudinal modes have their shift for that direction.", "Wavevectors q are in the reciprocal axes of the conventional cell.", "The remaining notes are on the crystal's structure and ground state.", "r²SCAN can choose the wrong magnetic order, or give one to a crystal that really has none."], "caution": "The crystal's structure or ground state is in some doubt; see the notes after the results.", "structure": {"cell": {"a": 5.555, "b": 5.553, "c": 8.08, "alpha": 89.14, "beta": 89.39, "gamma": 85.64}, "sites": [["Ag", "2i", 0.0338, 0.503, 0.2502], ["Ag", "2i", 0.4649, 0.0121, 0.7503], ["Cu", "1a", 0, 0, 0], ["Cu", "1b", 0, 0, 0.5], ["Cu", "1e", 0.5, 0.5, 0], ["Cu", "1h", 0.5, 0.5, 0.5], ["F", "2i", 0.0268, 0.9228, 0.7276], ["F", "2i", 0.1866, 0.2673, 0.9648], ["F", "2i", 0.2336, 0.3127, 0.5354], ["F", "2i", 0.2858, 0.7868, 0.4514], ["F", "2i", 0.2922, 0.7917, 0.0443], ["F", "2i", 0.4946, 0.4202, 0.2278]], "relaxed_in": "r²SCAN", "starting_structure": "a calculated one from the Materials Project"}, "values": {"has_imaginary_modes": false, "highest_frequency_cm-1": 534, "optical_frequencies_at_gamma_cm-1": [45, 54, 58, 59, 64, 70, 71, 76, 76, 77, 81, 89, 89, 96, 98, 100, 112, 120, 126, 138, 146, 150, 157, 166, 174, 178, 181, 184, 184, 201, 204, 211, 214, 224, 224, 231, 237, 256, 258, 261, 270, 271, 278, 288, 302, 304, 328, 363, 407, 461, 470, 474, 478, 480, 481, 482, 489], "highest_longitudinal_frequency_at_gamma_cm-1": 534, "frequencies_at_zone_boundary_cm-1": {"q = (0, 1/2, 1/2)": [31, 39, 48, 50, 56, 56, 59, 60, 65, 68, 73, 76, 90, 94, 107, 108, 112, 115, 117, 127, 137, 140, 141, 146, 148, 153, 155, 157, 165, 175, 177, 191, 198, 200, 206, 207, 217, 226, 228, 241, 248, 251, 266, 268, 278, 284, 299, 302, 368, 374, 375, 377, 446, 446, 448, 453, 501, 503, 508, 509], "q = (0, 0, 1/2)": [34, 36, 36, 38, 56, 62, 63, 65, 66, 67, 74, 76, 77, 80, 94, 96, 98, 102, 106, 107, 123, 126, 136, 143, 145, 159, 168, 168, 176, 176, 182, 193, 198, 208, 217, 220, 220, 232, 236, 240, 254, 258, 265, 267, 278, 279, 290, 298, 319, 324, 388, 390, 463, 466, 472, 476, 478, 482, 506, 506], "q = (0, 1/2, 0)": [37, 40, 46, 48, 56, 56, 56, 63, 65, 68, 79, 80, 85, 88, 97, 102, 106, 115, 117, 127, 130, 136, 142, 144, 152, 153, 157, 164, 171, 174, 182, 192, 196, 201, 203, 209, 220, 226, 231, 239, 248, 250, 260, 264, 280, 292, 293, 310, 363, 364, 368, 374, 444, 445, 480, 482, 483, 484, 506, 506], "q = (1/2, 0, 1/2)": [40, 40, 45, 47, 52, 56, 60, 60, 66, 69, 70, 73, 95, 96, 107, 109, 111, 119, 119, 131, 136, 143, 145, 145, 151, 153, 159, 168, 174, 175, 179, 191, 199, 205, 208, 217, 221, 223, 240, 241, 248, 252, 265, 265, 274, 275, 290, 291, 372, 375, 377, 377, 444, 444, 451, 453, 499, 504, 506, 508], "q = (1/2, 1/2, 0)": [41, 43, 44, 53, 54, 57, 59, 62, 64, 68, 68, 76, 85, 90, 94, 95, 100, 101, 116, 122, 133, 140, 147, 152, 153, 165, 166, 168, 175, 181, 181, 192, 197, 206, 211, 212, 217, 224, 224, 241, 243, 248, 258, 266, 285, 288, 306, 311, 340, 348, 404, 432, 438, 463, 470, 476, 479, 480, 484, 486], "q = (1/2, 0, 0)": [43, 46, 47, 47, 52, 55, 57, 62, 63, 67, 76, 77, 83, 89, 97, 111, 115, 118, 122, 123, 129, 141, 146, 151, 152, 154, 160, 172, 174, 176, 182, 193, 197, 203, 208, 218, 220, 229, 241, 245, 250, 251, 259, 260, 268, 281, 290, 299, 363, 364, 373, 377, 442, 451, 475, 482, 482, 484, 500, 506], "q = (1/2, 1/2, 1/2)": [46, 47, 48, 50, 52, 54, 57, 58, 65, 65, 69, 74, 88, 90, 94, 99, 113, 116, 129, 130, 130, 134, 143, 144, 154, 154, 164, 164, 177, 182, 188, 189, 193, 201, 209, 212, 215, 217, 232, 238, 241, 248, 263, 268, 276, 282, 332, 334, 334, 337, 403, 408, 443, 447, 471, 479, 479, 481, 495, 496]}, "dispersion_cm-1": {"(ζ, 0, 0)": {"ζ = 0": [0, 0, 0, 45, 54, 58, 59, 64, 71, 72, 75, 76, 77, 81, 89, 90, 96, 98, 106, 114, 120, 126, 138, 146, 150, 157, 168, 174, 178, 181, 184, 192, 202, 205, 211, 216, 224, 229, 235, 256, 257, 261, 265, 270, 278, 279, 288, 303, 304, 330, 363, 407, 461, 472, 477, 480, 481, 481, 489, 524], "ζ = 1/4*": [26, 28, 43, 49, 54, 57, 59, 64, 66, 69, 72, 77, 83, 93, 93, 96, 99, 107, 112, 117, 119, 132, 143, 147, 155, 158, 164, 167, 175, 178, 190, 193, 198, 208, 210, 216, 226, 227, 231, 250, 255, 256, 261, 269, 272, 279, 287, 309, 326, 343, 368, 393, 455, 465, 474, 480, 484, 486, 490, 516], "ζ = 1/2": [43, 46, 47, 47, 52, 55, 57, 62, 63, 67, 76, 77, 83, 89, 97, 111, 115, 118, 122, 123, 129, 141, 146, 151, 152, 154, 160, 172, 174, 176, 182, 193, 197, 203, 208, 218, 220, 229, 241, 245, 250, 251, 259, 260, 268, 281, 290, 299, 363, 364, 373, 377, 442, 451, 475, 482, 482, 484, 500, 506]}, "(0, ζ, 0)": {"ζ = 0": [0, 0, 0, 45, 54, 58, 59, 64, 70, 71, 75, 76, 77, 81, 89, 90, 98, 98, 101, 115, 122, 126, 138, 146, 150, 157, 169, 174, 178, 182, 184, 186, 201, 204, 211, 215, 224, 230, 233, 238, 256, 261, 269, 270, 278, 288, 297, 303, 304, 332, 363, 407, 461, 470, 475, 479, 480, 481, 489, 526], "ζ = 1/4*": [25, 27, 43, 51, 57, 57, 59, 64, 67, 72, 76, 77, 81, 82, 88, 94, 102, 108, 113, 115, 125, 128, 137, 144, 149, 157, 165, 168, 179, 181, 184, 188, 199, 207, 208, 211, 217, 230, 230, 240, 252, 256, 261, 268, 277, 291, 295, 312, 326, 344, 367, 393, 454, 460, 473, 480, 485, 487, 493, 519], "ζ = 1/2": [37, 40, 46, 48, 56, 56, 56, 63, 65, 68, 79, 80, 85, 88, 97, 102, 106, 115, 117, 127, 130, 136, 142, 144, 152, 153, 157, 164, 171, 174, 182, 192, 196, 201, 203, 209, 220, 226, 231, 239, 248, 250, 260, 264, 280, 292, 293, 310, 363, 364, 368, 374, 444, 445, 480, 482, 483, 484, 506, 506]}, "(0, 0, ζ)": {"ζ = 0": [0, 0, 0, 45, 54, 58, 59, 64, 70, 71, 75, 76, 79, 81, 89, 91, 97, 98, 103, 115, 121, 126, 138, 146, 151, 157, 166, 176, 178, 184, 184, 191, 204, 205, 211, 223, 224, 231, 236, 241, 256, 261, 267, 270, 272, 278, 288, 304, 317, 328, 363, 407, 461, 470, 475, 478, 481, 482, 489, 522], "ζ = 1/4*": [19, 19, 37, 45, 50, 58, 60, 64, 68, 71, 74, 76, 77, 82, 89, 92, 98, 101, 105, 117, 119, 126, 135, 144, 149, 159, 164, 174, 176, 180, 186, 192, 201, 206, 214, 221, 222, 232, 236, 240, 254, 261, 265, 269, 273, 283, 286, 302, 317, 326, 370, 405, 457, 470, 475, 478, 479, 482, 496, 516], "ζ = 1/2": [34, 36, 36, 38, 56, 62, 63, 65, 66, 67, 74, 76, 77, 80, 94, 96, 98, 102, 106, 107, 123, 126, 136, 143, 145, 159, 168, 168, 176, 176, 182, 193, 198, 208, 217, 220, 220, 232, 236, 240, 254, 258, 265, 267, 278, 279, 290, 298, 319, 324, 388, 390, 463, 466, 472, 476, 478, 482, 506, 506]}}, "density_of_states": {"bin_width_cm-1": 40, "percent_of_modes": [2, 18, 12, 12, 11, 11, 9, 5, 3, 3, 1, 6, 7, 0]}, "mean_frequency_cm-1": 211, "mean_frequency_by_element_cm-1": {"Ag": 78, "Cu": 213, "F": 255}, "debye_temperature_of_the_mean_frequency_K": 404, "widest_gap_cm-1": 0, "zero_point_energy_meV_per_atom": 39.2, "vibrational_free_energy_meV_per_atom": {"50 K": 38, "100 K": 34, "200 K": 16, "298 K": -12, "600 K": -140, "1000 K": -369}, "vibrational_entropy_J_per_K_mol_atoms": {"50 K": 4.4, "100 K": 11.6, "200 K": 23.4, "298 K": 31.9, "600 K": 48.3, "1000 K": 60.8}, "isochoric_heat_capacity_J_per_K_mol_atoms": {"50 K": 7.2, "100 K": 13.8, "200 K": 20.0, "298 K": 22.3, "600 K": 24.2, "1000 K": 24.7}, "isochoric_specific_heat_at_298_K_J_per_g_K": 0.489, "mean_on_site_force_constant_N_per_m": {"Ag": 50, "Cu": 232, "F": 92}, "rms_displacement_along_one_axis_at_298_K_Å": {"Ag": 0.143, "Cu": 0.102, "F": 0.147}, "rms_displacement_along_one_axis_at_0_K_Å": {"Ag": 0.05, "Cu": 0.043, "F": 0.071}, "rms_displacement_by_axis_at_298_K_Å": {"Ag": {"a": 0.146, "b": 0.141, "c": 0.142}, "Cu": {"a": 0.099, "b": 0.1, "c": 0.107}, "F": {"a": 0.149, "b": 0.141, "c": 0.152}}}, "ground_state": {"method": "r²SCAN", "program": "dft", "energy_above_hull_meV_per_atom": 0, "magnetic_order": "antiferromagnetic"}, "notes_on_the_results": {"notes": ["The zone's boundary is listed only where a wave doubles the cell. The softest mode there has 64% of its kinetic energy on Ag, 25% on F and 10% on Cu. F moves furthest.", "The spectrum has no gap wider than 6 cm⁻¹.", "The forces are those of its calculated antiferromagnetic order at 0 K.", "The remaining notes are on the crystal's structure and ground state.", "Without a U, the gap in r²SCAN of a compound with moments on an open d shell can be several times too narrow."]}, "run_times": {"this_property": ["r²SCAN single point, 289 runs (spin-polarised): from 65 s (40 atoms, 48 k-points) to 6.3 min (80 atoms, 24 k-points) on 16 vCPUs, summing to 14 h.", "PBEsol+U single point, 3 runs (40 atoms, spin-polarised): from 23 s (16 k-points) to 46 s (90 k-points) on 16 vCPUs (AMD EPYC), summing to 1.7 min.", "PBEsol+U search for the lowest filling of the orbitals (40 atoms, 8 k-points, spin-polarised, light settings): 94 s on 4 vCPUs (AMD EPYC).", "PBEsol+U relaxation (40 atoms, 16 k-points, spin-polarised, 6 steps): 50 s on 16 vCPUs (AMD EPYC).", "PBEsol+U single point with band energies, 2 runs (40 atoms, 90 k-points, spin-polarised): 53 s (bands at 7 k-points) and 88 s (bands at 88 k-points) on 16 vCPUs (AMD EPYC).", "PBEsol+U DFPT permittivity and Born charges with their ground state (40 atoms, 48 k-points, 4×4×4 k-mesh for the field's response in a reduced basis, spin-polarised): 14 min on 32 vCPUs (AMD EPYC).", "phonopy, phonon spectrum and thermal properties from given force constants (20 atoms): 28 s on 4 vCPUs (Intel Xeon).", "phonopy, phonon density of states from given force constants (20 atoms): 10 s on 4 vCPUs (Intel Xeon).", "phonopy, phonon dispersion from given force constants (20 atoms): 2 s on 4 vCPUs (Intel Xeon).", "Together these used 234 vCPU-hours."]}}